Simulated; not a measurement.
{"formula": "BaRh(BO3)2", "space_group": "R-3", "property": "refractive index and optical absorption", "method": {"name": "r²SCAN by independent particles, moved to HSE06's gap, without excitons, local fields, phonons or spin–orbit coupling", "program": "dft", "known_error": "We have no test on magnets, and in our tests on 54 other crystals with direct gaps over 1.2 eV, it missed the refractive index measured below the gap by 3% on average."}, "notes": ["The onsets share the error of HSE06's gap. In our one test on a magnet of a 4d or 5d metal HSE06's gap was about 2 eV wider than the measured one, and in 44 magnetic insulators of 3d metals it missed by 0.7 eV on average.", "The remaining notes are on the crystal's structure and ground state.", "r²SCAN can choose the wrong magnetic order, or give one to a crystal that really has none."], "caution": "Some of these results are doubtful; see the notes after them.", "values": {"refractive_index_at_long_wavelengths": 2.15, "electronic_permittivity": 4.62, "refractive_index_at_589_nm": 2.21, "refractive_index_at_589_nm_by_polarisation": {"across c": 2.4, "along c": 1.79}, "birefringence_at_long_wavelengths": 0.458, "birefringence_at_589_nm": 0.866, "abbe_number": null, "onset_of_direct_absorption_at_1_per_μm_eV": 1.74, "onset_above_band_gap_eV": 0.12, "onset_of_direct_absorption_at_10_per_μm_eV": 2.63, "direct_absorption_at_589_nm_per_μm": 6.3, "efficiency_of_an_ideal_solar_cell_0.5_μm_thick_by_direct_absorption_percent": 25.5}, "structure": {"cell": {"a": 4.943, "c": 17.58}, "sites": [["Ba", "3a", 0, 0, 0], ["Rh", "3b", 0, 0, 0.5], ["B", "6c", 0, 0, 0.2264], ["O", "18f", 0.0306, 0.4253, 0.899]], "relaxed_in": "r²SCAN", "starting_structure": "a calculated one from the Alexandria database"}, "ground_state": {"method": "r²SCAN", "program": "dft", "energy_above_hull_meV_per_atom": 94, "magnetic_order": "antiferromagnetic"}, "notes_on_the_results": {"notes": ["Every transition is moved up by 1.43 eV, which makes the least direct gap 1.74 eV, as in HSE06. The band gap in HSE06 is 1.61 eV, and without phonons nothing is absorbed between the two.", "The transition across r²SCAN's least direct gap is forbidden or nearly so: its Kane energy 2|p|²/m is under 0.01 eV. No transition at that point up to 3.0 eV higher has a mean Kane energy of 1 eV.", "The polarisations' onsets lie close together: their spread, from where one reaches 1 per μm to where all do, is 0.04 eV.", "Up to 9 eV, the mean ε₂, smoothed by 0.1 eV, has 5 peaks, of which the lowest in energy and the most prominent are 1.5 at 1.9 eV, 3.1 at 2.7 eV, 2.7 at 4.3 eV and 4.2 at 6.1 eV.", "Light of 589 nm lies above the direct gap, so the index there is the real part of a complex one, which we haven't tested and which can change fast with the wavelength. The mean index rises by 0.0333 from 656 to 486 nm, for an Abbe number of 36.2, which doesn't count, since the crystal absorbs at or near those wavelengths.", "Sunlight (AM1.5G) offers 25.0 mA/cm² above the band gap of 1.61 eV, of which a film 500 nm thick on a mirror, with no reflection at its front, absorbs 21.1 by direct transitions. With only the radiative loss of a perfect absorber with that gap, a film's efficiency would be 25.5%. That is as uncertain as the absorption near the edge.", "The shift exceeds the gap that it corrects, so the strength of the absorption near the edge is uncertain. Where that absorption is strong, the index is uncertain too, even at long wavelengths. In a magnet one shift for all transitions is crude, and those within an ion's own shell, which colour many such crystals, are missing. Its magnetic order, with its orbitals, has less symmetry than the given structure, and so adds to any difference between polarisations. Domains, or warmth, would average that part out.", "The order of its spins splits polarisations that the given structure makes alike, so the spread of the onsets is unsure, and the birefringence may owe something to that order.", "HSE06 can hold up moments and open a false gap in a compound of a 4d or 5d metal that is really a metal, as many ruthenates and molybdates are.", "The remaining notes are on the crystal's structure and ground state.", "A distortion to a lower symmetry strains the crystal by up to 2.3% and shifts atoms by up to 0.07 Å, which is averaged out in the structure that is given.", "Without a U, the gap in r²SCAN of a compound with moments on an open d shell can be several times too narrow.", "The ground state leaves out spin–orbit coupling, which is strong on Rh, and can change or remove the moments, and with them the order and any gap."]}, "run_times": {"this_property": ["HSE06 single point with band energies (20 atoms, 45 k-points, bands at 9 k-points, spin-polarised): 58 s on 16 vCPUs (AMD EPYC).", "r²SCAN single point with independent-particle optics (20 atoms, 400 k-points, 145 bands, k·p interpolation between the k-points, spin-polarised): 2.2 min on 16 vCPUs (AMD EPYC).", "r²SCAN single point with independent-particle optics (20 atoms, 400 k-points, 1 k-point for the optics, 44 empty bands, spin-polarised): 78 s on 16 vCPUs (AMD EPYC).", "Together these used 72 vCPU-minutes."]}}